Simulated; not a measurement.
{"formula": "RbCo2PdBr8", "space_group": "P-1", "property": "relaxed structure and formation energy", "method": {"name": "r²SCAN+U+rVV10 (U = 2.3 eV on Co)", "program": "dft", "known_error": "On oxides and halides with a U in our tests, it missed measured formation enthalpies by 0.03 eV per atom and volumes by 2% on average. Its competing phases and elements may have used any of our builds. Put on one zero, their energies agreed within 0.13 meV per atom in nine of ten, but about one magnetic run in fifty ended in another state."}, "notes": ["A learned potential took the relaxation's first steps, and DFT finished it. No distortion of lower symmetry was looked for, except any that an order of spins or orbitals brings, so the crystal may be unstable against one.", "The hull is built from a list of measured and predicted phases of these elements, in the same method. Most of those were relaxed by a learned potential and then loosely by DFT, which in a few left the potential's cell as it was.", "The energies of the metals with a U, and of O₂, F₂ and Cl₂, each have a shift that is fitted to measured formation enthalpies.", "A label such as Br1 counts that element's sites, in the structure's order.", "Our list of phases has no other structure of this formula, so none was compared.", "r²SCAN+U+rVV10 can choose the wrong magnetic order, or give one to a crystal that really has none."], "caution": "Some of these results are doubtful; see the notes after them.", "structure": {"cell": {"a": 6.423, "b": 6.448, "c": 10.018, "alpha": 72.07, "beta": 74.22, "gamma": 61.82}, "sites": [["Rb", "1a", 0, 0, 0], ["Co", "2i", 0.2465, 0.2301, 0.2712], ["Pd", "1h", 0.5, 0.5, 0.5], ["Br", "2i", 0.1345, 0.786, 0.6655], ["Br", "2i", 0.2215, 0.5721, 0.3418], ["Br", "2i", 0.3285, 0.3202, 0.0226], ["Br", "2i", 0.42, 0.1503, 0.6535]], "relaxed_in": "r²SCAN+U+rVV10 (U = 2.3 eV on Co)", "before_relaxation": {"source": "a calculated one from the Alexandria database", "space_group": "R-3", "cell": {"a": 6.62, "c": 30.171}, "sites": [["Rb", "3a", 0, 0, 0], ["Co", "6c", 0, 0, 0.2413], ["Pd", "3b", 0, 0, 0.5], ["Br", "6c", 0, 0, 0.3184], ["Br", "18f", 0.0006, 0.3198, 0.4484]]}}, "values": {"formation_energy_eV_per_atom": -0.729, "energy_above_hull_meV_per_atom": 92, "band_gap_eV": 0.29, "gap_is_direct": false, "least_direct_gap_eV": 0.43, "density_g_per_cm3": 4.58, "volume_Å3_per_atom": 28.67, "magnetic_order": "ferrimagnetic", "kind_of_order_is_decided_in_this_method": true, "net_moment_μB_per_formula_unit": 5.0, "dimensions_of_bonding": 3, "is_polar": false, "nearest_neighbours_Å": {"Co–Br": 2.35, "Pd–Br": 2.5, "Rb–Br": 3.66}, "neighbours": {"Rb": "12 Br at 3.66 to 3.95 Å [RbBr₁₂ cuboctahedron]", "Co": "4 Br (1 at 2.35, 1 at 2.40 and 2 at 2.44 Å) [CoBr₄ tetrahedron, angles 104 to 114°]", "Pd": "6 Br (4 at 2.50 and 2 at 2.71 Å) [PdBr₆ octahedron]", "Br1, Br2 and Br4": "1 Co at 2.40 to 2.44 Å, 1 Pd at 2.50 to 2.71 Å (Co–Br–Pd 119 to 121°) and 1 Rb at 3.75 to 3.95 Å", "Br3": "1 Co at 2.35 Å and 3 Rb (1 at 3.66, 1 at 3.78 and 1 at 3.82 Å)"}, "lowest_mixture_of_other_formulas": [{"formula": "CoBr2", "space_group": "P-3m1", "share_of_atoms": 0.5, "formation_energy_eV_per_atom": -0.679, "structure_is_from": "the Materials Project"}, {"formula": "Rb2PdBr6", "space_group": "Fm-3m", "share_of_atoms": 0.375, "formation_energy_eV_per_atom": -1.149, "structure_is_from": "the Materials Project"}, {"formula": "PdBr2", "space_group": "P2_1/c", "share_of_atoms": 0.125, "formation_energy_eV_per_atom": -0.4, "structure_is_by_analogy": true}], "energy_above_that_mixture_meV_per_atom": 92}, "notes_on_the_results": {"notes": ["The crystal's relaxation began in space group R-3 with 12 atoms in the primitive cell, and didn't keep that symmetry.", "Through its 4 Br, Co shares corners with 3 Pd. Through its 6 Br, Pd shares corners with 6 Co. That count leaves out Rb.", "The formation energy is relative to bcc Rb, Co's fitted energy, fcc Pd (ferromagnetic in r²SCAN+rVV10, unlike the real metal; the moments lower that metal by about 10 meV per Pd atom) and solid Br₂.", "Occupations of the d shells' natural orbitals, out of 1 for each spin, with U = 2.3 eV on Co: Co, majority 1.00 × 2, 0.99 × 3 and minority 0.99, 0.98, 0.16, 0.12, 0.11.", "The electrons with a U may settle in several states, and this is the lowest that a search found in this cell.", "The band gap is indirect, from the zone-boundary point k = (0, 0, 0.5) to a point near k = (0.44, 0.32, −0.23). Both edges of the gap belong to the minority spin. The least direct gap within one spin lies at a point near k = (0.32, 0.18, −0.19). Here k is in the reciprocal axes of the conventional cell.", "The crystal has moments on Pd, which has no U, and in our tests on such compounds so narrow a gap in r²SCAN+U+rVV10 was typically a seventh of HSE06's."]}, "run_times": {"relaxation_and_ground_state": ["The learned potential PET-OMat, first guess at the structure, which DFT may not use (12 atoms): 16 s on 4 vCPUs (Intel Xeon).", "r²SCAN+U+rVV10 single point, 2 runs (12 atoms, 32 k-points, spin-polarised): 13 to 21 s each on 4 vCPUs (Intel Xeon).", "r²SCAN+U+rVV10 single point, 69 runs: from 7 s (12 atoms, 108 k-points, spin-polarised, light settings) to 99 s (24 atoms, 128 k-points, spin-polarised) on 16 vCPUs, summing to 29 min.", "r²SCAN+U+rVV10 search for the lowest filling of the orbitals, 2 runs (12 atoms, spin-polarised, light settings): 2.3 min (12 k-points) and 3.7 min (16 k-points) on 4 vCPUs (Intel Xeon).", "r²SCAN+U+rVV10 search for the lowest filling of the orbitals (24 atoms, 6 k-points, spin-polarised, light settings): 26 s on 16 vCPUs (Intel Xeon).", "r²SCAN+U+rVV10 relaxation, 10 runs (spin-polarised): from 18 s (12 atoms, 108 k-points, 2 steps) to 2.5 min (24 atoms, 72 k-points, 13 steps) on 16 vCPUs, summing to 12 min.", "r²SCAN+U+rVV10 single point, 2 runs (12 atoms): 35 s (81 k-points, light settings) and 1.7 min (32 k-points, spin-polarised) on 4 vCPUs (Intel Xeon).", "r²SCAN+U+rVV10 single point with band energies, 3 runs (12 atoms, 126 k-points, spin-polarised): from 26 s (bands at 30 k-points) to 66 s (bands at 233 k-points) on 16 vCPUs (Intel Xeon), summing to 2.0 min.", "Together these used 12 vCPU-hours."]}}